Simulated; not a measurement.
{"material": "amorphous Sc₀.₉Mg₀.₁O₁.₂₄N₀.₁₄ on GaP", "family": "amorphous insulators on silicon, germanium and other cubic channels", "design": {"channel": "GaP", "host": "Sc", "guest": "Mg", "share": 0.1, "nitrogen": 0.1}, "what": "one periodic stack of amorphous Sc₀.₉Mg₀.₁O₁.₂₄N₀.₁₄ and GaP(001), with two interfaces", "formula": "Ga48Mg5Sc48N8O77P40", "method": "A stack is periodic, with two abrupt interfaces on GaP(001), and has no native oxide, interlayer, hydrogen or fixed charge. Both of the channel's faces end in Ga. The insulator has just enough extra anions to take the electrons of the faces' cut bonds. The insulator was melted and quenched between the faces by the learned potential PET-MAD, with every mass set to 25 u, under restraints that keep the channel whole, its back bonds free of anions, the anions apart and the film unpolarised. Then r²SCAN relaxed it for up to about eight steps at one k-point, with the channel's inner planes held, and lined up the two sides by the potentials at their atoms. The insulator's edges are medians over 6 cells of the glass alone, which PET-MAD quenched and r²SCAN relaxed. They are from PBE0 with 1/ε∞ of exact exchange, in one snapshot of PET-MAD's zero-point and 300 K vibrations. The channel's edges are HSE06's at r²SCAN's lattice, with the valence edge raised as spin–orbit coupling raises r²SCAN's. The code is our DFT code, but for the channel's lattice and spin–orbit shift and the glass's ε∞, which are VASP's.", "check_against_measurements": {"summary": "This method failed its check, against internal photoemission from one group on 12 channels and photoemission from seven groups on silicon. Between channels, a change in the insulator's conduction edge over the channel's valence edge was 0.68 eV off (root mean square), where 0.5 was allowed and predicting no change gives 0.70. A change of insulator was 0.69 eV off for electrons, against 0.64, and 0.87 for holes, against 0.92. Without silica, both were about twice as far off as predicting no change. Against internal photoemission, the conduction edges of insulators other than silica lay 0.5 eV too low on silicon, on average, and 0.5 eV too high on germanium. Barriers for holes were 0.7 eV too high on average, and Al₂O₃'s and HfO₂'s on silicon 0.9 to 2.3 eV too high. Nine of the alloy channels weren't compared, SiGe among them. The channel's gap, which the barrier for electrons subtracts, is unchecked, as are the density, the permittivity and the bonds.", "properties": {}}, "caveats": ["The potential feels no long-range field, and it sets where the ions near the interface end up, and so the interface's dipole. Melting eight pairs again in r²SCAN moved their mean barriers by up to 0.7 eV, and the standard errors leave that out.", "A stack has a gap if r²SCAN gives it over 0.3 eV at its one k-point. The others are averaged in, and the mean is unsound if they are the majority.", "By our own rule, a cell is partly crystallised if its cations' strongest Bragg peak is over half a perfect crystal's. Glassy ones have 0.15 to 0.4 of it, and some lie between.", "The hybrid's gaps of these glasses can miss those of real films by about 2 eV either way. Silica's is 9.9 eV against a measured 8.9 (Afanas'ev and Stesmans, 2000)."], "this_stack": {"electron_barrier_ev": 1.092, "hole_barrier_ev": 1.481, "r2scan_gap_at_one_k_point_ev": 2.176}, "mean_of_all_stacks": {"electron_barrier_ev": 1.197, "hole_barrier_ev": 1.375, "percent_with_a_gap": 100.0}, "partly_crystallised": false, "strongest_bragg_peak_of_the_cations": 0.32, "mean_atom_of_the_channel_faces": {"bonds_to_insulator_anions": 2.0, "bonds_to_insulator_cations": 0.125, "bonds_along_the_face": 0.0, "share_with_under_four_bonds": 0.0}, "largest_force_left_ev_angstrom": 0.029, "quench_ps": 13.8, "structure_from_learned_potential": {"lattice_angstrom": [[10.9, 0.0, 0.0], [0.0, 10.9, 0.0], [0.0, 0.0, 31.365]], "sites_fractional": [["Ga", 0.0173, 0.9938, 0.4408], ["Ga", 0.2728, 0.309, 0.443], ["Ga", 0.0193, 0.5334, 0.4287], ["Ga", 0.263, 0.7427, 0.4365], ["Ga", 0.4839, 0.9658, 0.4327], ["Ga", 0.7118, 0.2116, 0.4314], ["Ga", 0.5145, 0.4865, 0.4312], ["Ga", 0.6999, 0.7126, 0.4388], ["P", 0.129, 0.3815, 0.3919], ["P", 0.3654, 0.1291, 0.3988], ["P", 0.1293, 0.8689, 0.3936], ["P", 0.3796, 0.6156, 0.3907], ["P", 0.6257, 0.36, 0.3864], ["P", 0.8809, 0.1177, 0.3966], ["P", 0.6217, 0.8614, 0.3892], ["P", 0.8668, 0.6366, 0.3927], ["Ga", 0.9998, 0.2487, 0.3497], ["Ga", 0.2482, 0.0031, 0.3505], ["Ga", 0.999, 0.7536, 0.3483], ["Ga", 0.252, 0.5006, 0.3466], ["Ga", 0.4898, 0.2402, 0.3478], ["Ga", 0.7518, 0.996, 0.349], ["Ga", 0.4953, 0.7435, 0.3462], ["Ga", 0.7523, 0.4994, 0.3478], ["P", 0.125, 0.125, 0.3041], ["P", 0.375, 0.375, 0.3041], ["P", 0.125, 0.625, 0.3041], ["P", 0.375, 0.875, 0.3041], ["P", 0.625, 0.125, 0.3041], ["P", 0.875, 0.375, 0.3041], ["P", 0.625, 0.625, 0.3041], ["P", 0.875, 0.875, 0.3041], ["Ga", 0.0, 0.0, 0.2606], ["Ga", 0.25, 0.25, 0.2606], ["Ga", 0.0, 0.5, 0.2606], ["Ga", 0.25, 0.75, 0.2606], ["Ga", 0.5, 0.0, 0.2606], ["Ga", 0.75, 0.25, 0.2606], ["Ga", 0.5, 0.5, 0.2606], ["Ga", 0.75, 0.75, 0.2606], ["P", 0.125, 0.375, 0.2172], ["P", 0.375, 0.125, 0.2172], ["P", 0.125, 0.875, 0.2172], ["P", 0.375, 0.625, 0.2172], ["P", 0.625, 0.375, 0.2172], ["P", 0.875, 0.125, 0.2172], ["P", 0.625, 0.875, 0.2172], ["P", 0.875, 0.625, 0.2172], ["Ga", 0.0, 0.25, 0.1738], ["Ga", 0.25, 0.0, 0.1738], ["Ga", 0.0, 0.75, 0.1738], ["Ga", 0.25, 0.5, 0.1738], ["Ga", 0.5, 0.25, 0.1738], ["Ga", 0.75, 0.0, 0.1738], ["Ga", 0.5, 0.75, 0.1738], ["Ga", 0.75, 0.5, 0.1738], ["P", 0.125, 0.125, 0.1303], ["P", 0.375, 0.375, 0.1303], ["P", 0.125, 0.625, 0.1303], ["P", 0.375, 0.875, 0.1303], ["P", 0.625, 0.125, 0.1303], ["P", 0.875, 0.375, 0.1303], ["P", 0.625, 0.625, 0.1303], ["P", 0.875, 0.875, 0.1303], ["Ga", 0.0006, 0.0018, 0.0862], ["Ga", 0.2508, 0.2522, 0.0866], ["Ga", 0.0022, 0.5101, 0.0847], ["Ga", 0.2524, 0.7488, 0.0828], ["Ga", 0.501, 0.994, 0.0843], ["Ga", 0.7504, 0.2505, 0.0877], ["Ga", 0.5046, 0.4958, 0.0882], ["Ga", 0.7513, 0.7513, 0.0837], ["P", 0.1363, 0.3872, 0.0421], ["P", 0.385, 0.1333, 0.0424], ["P", 0.1311, 0.8945, 0.037], ["P", 0.3883, 0.611, 0.0405], ["P", 0.6349, 0.3814, 0.0441], ["P", 0.8701, 0.1245, 0.0445], ["P", 0.6245, 0.8713, 0.0367], ["P", 0.8916, 0.6462, 0.0381], ["Ga", 0.9874, 0.2703, 0.0086], ["Ga", 0.2321, 0.0571, 0.9976], ["Ga", 0.9854, 0.8231, 0.9877], ["Ga", 0.3062, 0.4542, 0.9955], ["Ga", 0.5335, 0.2385, 0.9996], ["Ga", 0.7447, 0.0138, 0.994], ["Ga", 0.5328, 0.7056, 0.9945], ["Ga", 0.7687, 0.5047, 0.0025], ["O", 0.2559, 0.2456, 0.739], ["Sc", 0.1261, 0.1976, 0.6877], ["O", 0.1397, 0.6286, 0.4599], ["Sc", 0.9566, 0.2881, 0.6074], ["O", 0.4611, 0.7877, 0.5674], ["Sc", 0.1275, 0.4177, 0.8512], ["O", 0.8529, 0.9158, 0.6818], ["Sc", 0.5013, 0.5819, 0.6169], ["O", 0.4864, 0.5138, 0.8674], ["O", 0.4211, 0.7343, 0.9505], ["O", 0.7276, 0.1014, 0.8785], ["Mg", 0.7422, 0.962, 0.4852], ["Sc", 0.2138, 0.7021, 0.6791], ["N", 0.385, 0.8456, 0.4677], ["Sc", 0.7651, 0.4545, 0.4967], ["Sc", 0.4678, 0.8319, 0.7503], ["Mg", 0.6052, 0.0331, 0.7452], ["O", 0.2736, 0.509, 0.9415], ["O", 0.6553, 0.7395, 0.8855], ["Sc", 0.1655, 0.3918, 0.7599], ["O", 0.3108, 0.3436, 0.5857], ["O", 0.2469, 0.096, 0.6546], ["Sc", 0.8444, 0.1014, 0.6756], ["O", 0.6412, 0.4581, 0.738], ["Sc", 0.2206, 0.6768, 0.9281], ["Sc", 0.0008, 0.4752, 0.685], ["N", 0.8536, 0.9134, 0.9573], ["Sc", 0.6703, 0.3341, 0.5946], ["Sc", 0.0124, 0.6669, 0.7584], ["O", 0.1394, 0.5547, 0.7237], ["O", 0.696, 0.0426, 0.5379], ["O", 0.2457, 0.5649, 0.5493], ["Sc", 0.9012, 0.5627, 0.5941], ["O", 0.0051, 0.1303, 0.638], ["O", 0.8586, 0.4298, 0.6426], ["Sc", 0.0053, 0.8287, 0.5321], ["N", 0.2137, 0.8454, 0.6324], ["O", 0.4395, 0.0585, 0.5314], ["O", 0.0576, 0.7395, 0.9432], ["O", 0.4218, 0.3412, 0.9687], ["Sc", 0.9824, 0.6778, 0.8562], ["O", 0.859, 0.7815, 0.7718], ["Sc", 0.9436, 0.2081, 0.7738], ["O", 0.5268, 0.277, 0.5582], ["O", 0.7728, 0.4539, 0.56], ["O", 0.1417, 0.5964, 0.8738], ["O", 0.5035, 0.5528, 0.5509], ["Sc", 0.2518, 0.6717, 0.8247], ["Sc", 0.9757, 0.7951, 0.6441], ["Mg", 0.5857, 0.1673, 0.5114], ["O", 0.5994, 0.6624, 0.6619], ["O", 0.958, 0.0306, 0.7959], ["Sc", 0.3833, 0.4242, 0.534], ["O", 0.541, 0.1967, 0.7855], ["Mg", 0.5672, 0.0869, 0.9118], ["O", 0.7802, 0.1952, 0.6184], ["Sc", 0.7849, 0.2598, 0.9319], ["O", 0.9895, 0.0954, 0.719], ["Sc", 0.1, 0.9532, 0.8229], ["O", 0.8277, 0.6898, 0.6347], ["O", 0.7096, 0.2871, 0.4841], ["Sc", 0.5561, 0.9516, 0.5738], ["O", 0.2715, 0.0522, 0.9394], ["O", 0.9186, 0.9215, 0.4821], ["O", 0.5927, 0.4341, 0.6382], ["O", 0.8569, 0.5975, 0.8959], ["Sc", 0.5118, 0.5394, 0.8026], ["O", 0.9724, 0.6528, 0.5421], ["O", 0.322, 0.6027, 0.6311], ["O", 0.4104, 0.391, 0.4662], ["N", 0.6499, 0.1455, 0.9664], ["Sc", 0.6951, 0.8237, 0.661], ["O", 0.8644, 0.3702, 0.9775], ["N", 0.1057, 0.7703, 0.8055], ["O", 0.1076, 0.351, 0.649], ["Sc", 0.0887, 0.5244, 0.5162], ["O", 0.2139, 0.102, 0.5597], ["Sc", 0.1313, 0.0057, 0.6091], ["O", 0.673, 0.6196, 0.9664], ["Sc", 0.3933, 0.3709, 0.9045], ["O", 0.0501, 0.7904, 0.7075], ["Sc", 0.7959, 0.7438, 0.9262], ["O", 0.7844, 0.3026, 0.7931], ["Sc", 0.8018, 0.4903, 0.7796], ["Sc", 0.7295, 0.7903, 0.8181], ["Sc", 0.306, 0.9758, 0.8836], ["Sc", 0.101, 0.1977, 0.5213], ["O", 0.2712, 0.0342, 0.8224], ["Sc", 0.2867, 0.9741, 0.5077], ["Sc", 0.6496, 0.232, 0.8431], ["O", 0.4213, 0.6917, 0.794], ["O", 0.4806, 0.9463, 0.8911], ["Sc", 0.8906, 0.0052, 0.8956], ["O", 0.2545, 0.4798, 0.8091], ["O", 0.8717, 0.8351, 0.8661], ["O", 0.2957, 0.7852, 0.8769], ["O", 0.1378, 0.0682, 0.4764], ["O", 0.9411, 0.466, 0.4766], ["O", 0.9401, 0.1817, 0.9143], ["O", 0.7007, 0.9312, 0.6112], ["Sc", 0.2806, 0.742, 0.5822], ["O", 0.0854, 0.0037, 0.8836], ["O", 0.1908, 0.8436, 0.5366], ["Sc", 0.3601, 0.1403, 0.7784], ["O", 0.2194, 0.3037, 0.8894], ["Sc", 0.1933, 0.4698, 0.6079], ["O", 0.4582, 0.0317, 0.619], ["O", 0.5761, 0.8974, 0.7008], ["O", 0.6177, 0.0741, 0.4546], ["O", 0.8686, 0.5577, 0.7222], ["Sc", 0.3777, 0.1679, 0.5853], ["Sc", 0.4793, 0.7679, 0.8935], ["N", 0.6236, 0.5766, 0.4661], ["O", 0.715, 0.3613, 0.8852], ["Sc", 0.944, 0.9175, 0.7396], ["Sc", 0.1231, 0.1652, 0.918], ["O", 0.0116, 0.3304, 0.7268], ["O", 0.3438, 0.7927, 0.7063], ["O", 0.493, 0.2303, 0.88], ["O", 0.6122, 0.8962, 0.7883], ["O", 0.7283, 0.1444, 0.7205], ["O", 0.9482, 0.1814, 0.5528], ["O", 0.6694, 0.8023, 0.4916], ["O", 0.1079, 0.1725, 0.9812], ["O", 0.0628, 0.609, 0.6363], ["Sc", 0.5215, 0.7074, 0.5093], ["Mg", 0.6551, 0.2836, 0.7476], ["Sc", 0.7119, 0.5258, 0.681], ["Sc", 0.6828, 0.5418, 0.8792], ["N", 0.9702, 0.9091, 0.5882], ["Sc", 0.8329, 0.0438, 0.5799], ["O", 0.0389, 0.4252, 0.5707], ["O", 0.0731, 0.297, 0.8077], ["N", 0.6832, 0.5926, 0.8154], ["Sc", 0.3634, 0.9568, 0.6706], ["O", 0.4088, 0.0143, 0.7384], ["O", 0.9679, 0.5458, 0.8085], ["O", 0.1942, 0.3408, 0.4963]]}, "structure_after_r2scan": {"lattice_angstrom": [[10.9, 0.0, 0.0], [0.0, 10.9, 0.0], [0.0, 0.0, 31.365]], "sites_fractional": [["Ga", 0.01, 0.996, 0.4409], ["Ga", 0.2673, 0.3111, 0.4442], ["Ga", 0.0162, 0.5332, 0.4292], ["Ga", 0.258, 0.7428, 0.4377], ["Ga", 0.4779, 0.9655, 0.4336], ["Ga", 0.7062, 0.2117, 0.4324], ["Ga", 0.5092, 0.4875, 0.4324], ["Ga", 0.6957, 0.7132, 0.4401], ["P", 0.1265, 0.382, 0.3921], ["P", 0.3622, 0.13, 0.3995], ["P", 0.1257, 0.8699, 0.3945], ["P", 0.3764, 0.6171, 0.3915], ["P", 0.6225, 0.3616, 0.3872], ["P", 0.8766, 0.1198, 0.3968], ["P", 0.6181, 0.8615, 0.3902], ["P", 0.8637, 0.6373, 0.3934], ["Ga", 0.9986, 0.2484, 0.3497], ["Ga", 0.2469, 0.0025, 0.3508], ["Ga", 0.9979, 0.7526, 0.3486], ["Ga", 0.2509, 0.5002, 0.3468], ["Ga", 0.4891, 0.2398, 0.3481], ["Ga", 0.75, 0.9954, 0.3494], ["Ga", 0.4942, 0.743, 0.3463], ["Ga", 0.751, 0.4988, 0.3482], ["P", 0.125, 0.125, 0.3041], ["P", 0.375, 0.375, 0.3041], ["P", 0.125, 0.625, 0.3041], ["P", 0.375, 0.875, 0.3041], ["P", 0.625, 0.125, 0.3041], ["P", 0.875, 0.375, 0.3041], ["P", 0.625, 0.625, 0.3041], ["P", 0.875, 0.875, 0.3041], ["Ga", 0.0, 0.0, 0.2606], ["Ga", 0.25, 0.25, 0.2606], ["Ga", 0.0, 0.5, 0.2606], ["Ga", 0.25, 0.75, 0.2606], ["Ga", 0.5, 0.0, 0.2606], ["Ga", 0.75, 0.25, 0.2606], ["Ga", 0.5, 0.5, 0.2606], ["Ga", 0.75, 0.75, 0.2606], ["P", 0.125, 0.375, 0.2172], ["P", 0.375, 0.125, 0.2172], ["P", 0.125, 0.875, 0.2172], ["P", 0.375, 0.625, 0.2172], ["P", 0.625, 0.375, 0.2172], ["P", 0.875, 0.125, 0.2172], ["P", 0.625, 0.875, 0.2172], ["P", 0.875, 0.625, 0.2172], ["Ga", 0.0, 0.25, 0.1738], ["Ga", 0.25, 0.0, 0.1738], ["Ga", 0.0, 0.75, 0.1738], ["Ga", 0.25, 0.5, 0.1738], ["Ga", 0.5, 0.25, 0.1738], ["Ga", 0.75, 0.0, 0.1738], ["Ga", 0.5, 0.75, 0.1738], ["Ga", 0.75, 0.5, 0.1738], ["P", 0.125, 0.125, 0.1303], ["P", 0.375, 0.375, 0.1303], ["P", 0.125, 0.625, 0.1303], ["P", 0.375, 0.875, 0.1303], ["P", 0.625, 0.125, 0.1303], ["P", 0.875, 0.375, 0.1303], ["P", 0.625, 0.625, 0.1303], ["P", 0.875, 0.875, 0.1303], ["Ga", 0.0001, 0.0017, 0.0863], ["Ga", 0.2496, 0.2521, 0.0864], ["Ga", 0.0025, 0.5096, 0.0848], ["Ga", 0.2506, 0.7492, 0.0828], ["Ga", 0.4996, 0.9942, 0.0847], ["Ga", 0.7497, 0.2503, 0.0879], ["Ga", 0.5031, 0.4965, 0.0882], ["Ga", 0.7496, 0.7513, 0.084], ["P", 0.133, 0.3855, 0.0419], ["P", 0.3814, 0.1309, 0.0426], ["P", 0.1269, 0.8913, 0.0375], ["P", 0.3834, 0.6094, 0.0411], ["P", 0.632, 0.3797, 0.0446], ["P", 0.8673, 0.1225, 0.0448], ["P", 0.6205, 0.8697, 0.0375], ["P", 0.8885, 0.6437, 0.039], ["Ga", 0.982, 0.2686, 0.0081], ["Ga", 0.2265, 0.0534, 0.9982], ["Ga", 0.9763, 0.8151, 0.9898], ["Ga", 0.3023, 0.4524, 0.9955], ["Ga", 0.5295, 0.237, 0.0004], ["Ga", 0.7405, 0.0113, 0.9951], ["Ga", 0.528, 0.7034, 0.9954], ["Ga", 0.7655, 0.502, 0.0029], ["O", 0.2226, 0.2431, 0.7409], ["Sc", 0.0901, 0.1993, 0.6891], ["O", 0.1346, 0.6289, 0.4609], ["Sc", 0.9351, 0.2951, 0.6073], ["O", 0.4577, 0.7917, 0.572], ["Sc", 0.1201, 0.4118, 0.8535], ["O", 0.8294, 0.9123, 0.6834], ["Sc", 0.4826, 0.5903, 0.6173], ["O", 0.4796, 0.5026, 0.8655], ["O", 0.4157, 0.7288, 0.9515], ["O", 0.7195, 0.0989, 0.8802], ["Mg", 0.7328, 0.9633, 0.486], ["Sc", 0.1929, 0.704, 0.679], ["N", 0.3814, 0.8442, 0.4698], ["Sc", 0.7582, 0.4561, 0.4955], ["Sc", 0.4472, 0.8288, 0.7507], ["Mg", 0.5772, 0.0321, 0.7439], ["O", 0.2667, 0.5042, 0.9414], ["O", 0.6451, 0.7329, 0.8862], ["Sc", 0.1408, 0.3959, 0.7609], ["O", 0.2939, 0.3476, 0.5871], ["O", 0.2103, 0.0864, 0.662], ["Sc", 0.8007, 0.0974, 0.6713], ["O", 0.6142, 0.4591, 0.7408], ["Sc", 0.2085, 0.6699, 0.9277], ["Sc", 0.9779, 0.4807, 0.6852], ["N", 0.8464, 0.9073, 0.9589], ["Sc", 0.6499, 0.3459, 0.5923], ["Sc", 0.9949, 0.6745, 0.7583], ["O", 0.1178, 0.5585, 0.7238], ["O", 0.6818, 0.0413, 0.539], ["O", 0.2299, 0.5685, 0.5514], ["Sc", 0.8827, 0.5703, 0.5934], ["O", 0.9737, 0.1314, 0.6371], ["O", 0.8365, 0.4386, 0.6425], ["Sc", 0.9946, 0.8333, 0.5322], ["N", 0.1962, 0.8462, 0.6319], ["O", 0.428, 0.0603, 0.5324], ["O", 0.0498, 0.7333, 0.9456], ["O", 0.4193, 0.3415, 0.9698], ["Sc", 0.9681, 0.6721, 0.8551], ["O", 0.8462, 0.7899, 0.7731], ["Sc", 0.9249, 0.2105, 0.7752], ["O", 0.5081, 0.283, 0.5559], ["O", 0.7578, 0.4614, 0.5589], ["O", 0.1271, 0.5913, 0.8743], ["O", 0.4862, 0.5575, 0.5515], ["Sc", 0.2406, 0.6649, 0.8247], ["Sc", 0.9547, 0.7991, 0.6441], ["Mg", 0.5746, 0.169, 0.5111], ["O", 0.5819, 0.664, 0.664], ["O", 0.9524, 0.0326, 0.7951], ["Sc", 0.3674, 0.4271, 0.5343], ["O", 0.5164, 0.1983, 0.7876], ["Mg", 0.5585, 0.0801, 0.9137], ["O", 0.7585, 0.2095, 0.615], ["Sc", 0.776, 0.2547, 0.9315], ["O", 0.9439, 0.1066, 0.7181], ["Sc", 0.0878, 0.9491, 0.8233], ["O", 0.8051, 0.7011, 0.6308], ["O", 0.7011, 0.2877, 0.4852], ["Sc", 0.5421, 0.9617, 0.5776], ["O", 0.2633, 0.0448, 0.94], ["O", 0.9103, 0.929, 0.4832], ["O", 0.5709, 0.4396, 0.6376], ["O", 0.8469, 0.5917, 0.8963], ["Sc", 0.5053, 0.5352, 0.7996], ["O", 0.9595, 0.6579, 0.5419], ["O", 0.3034, 0.6062, 0.6326], ["O", 0.404, 0.3934, 0.4671], ["N", 0.6444, 0.1419, 0.9678], ["Sc", 0.6751, 0.8278, 0.6612], ["O", 0.8577, 0.367, 0.9775], ["N", 0.0943, 0.7652, 0.8067], ["O", 0.083, 0.353, 0.6501], ["Sc", 0.0757, 0.5297, 0.5172], ["O", 0.1991, 0.1041, 0.5608], ["Sc", 0.1134, 0.0103, 0.6105], ["O", 0.669, 0.6194, 0.9686], ["Sc", 0.3865, 0.3661, 0.9049], ["O", 0.0324, 0.7985, 0.7076], ["Sc", 0.7871, 0.7377, 0.9267], ["O", 0.7629, 0.2977, 0.7922], ["Sc", 0.7889, 0.4872, 0.7783], ["Sc", 0.7147, 0.7909, 0.8181], ["Sc", 0.2952, 0.9686, 0.8838], ["Sc", 0.0902, 0.1998, 0.5211], ["O", 0.2578, 0.0302, 0.8234], ["Sc", 0.2764, 0.9762, 0.5074], ["Sc", 0.6345, 0.2275, 0.8442], ["O", 0.4084, 0.6854, 0.793], ["O", 0.4704, 0.9411, 0.8923], ["Sc", 0.8819, 0.9989, 0.8978], ["O", 0.2399, 0.4742, 0.8098], ["O", 0.8606, 0.8313, 0.8671], ["O", 0.2868, 0.7774, 0.8773], ["O", 0.1307, 0.0701, 0.4766], ["O", 0.9358, 0.4648, 0.4766], ["O", 0.9325, 0.1741, 0.9178], ["O", 0.6863, 0.9645, 0.6187], ["Sc", 0.2688, 0.7464, 0.5823], ["O", 0.0752, 0.9969, 0.8847], ["O", 0.1805, 0.846, 0.5361], ["Sc", 0.3365, 0.1412, 0.7788], ["O", 0.2124, 0.2968, 0.8904], ["Sc", 0.1754, 0.4726, 0.6089], ["O", 0.4313, 0.0416, 0.6204], ["O", 0.5498, 0.8954, 0.7001], ["O", 0.6109, 0.0753, 0.4555], ["O", 0.8435, 0.5637, 0.7214], ["Sc", 0.3636, 0.1743, 0.5831], ["Sc", 0.4695, 0.7628, 0.8942], ["N", 0.6174, 0.578, 0.4675], ["O", 0.7059, 0.3567, 0.8847], ["Sc", 0.9243, 0.9253, 0.7386], ["Sc", 0.1159, 0.1577, 0.919], ["O", 0.9845, 0.3392, 0.7293], ["O", 0.3185, 0.7954, 0.7082], ["O", 0.4848, 0.2235, 0.8832], ["O", 0.5944, 0.8946, 0.7877], ["O", 0.6833, 0.1478, 0.7145], ["O", 0.9369, 0.1878, 0.5524], ["O", 0.6652, 0.8022, 0.4928], ["O", 0.1042, 0.1695, 0.9824], ["O", 0.0398, 0.6132, 0.6377], ["Sc", 0.5157, 0.7114, 0.5106], ["Mg", 0.628, 0.2825, 0.7483], ["Sc", 0.6873, 0.5241, 0.6817], ["Sc", 0.6724, 0.5377, 0.8777], ["N", 0.9545, 0.9129, 0.5884], ["Sc", 0.8233, 0.0537, 0.579], ["O", 0.0221, 0.432, 0.5716], ["O", 0.051, 0.3012, 0.8101], ["N", 0.6749, 0.5935, 0.8147], ["Sc", 0.3396, 0.9582, 0.6727], ["O", 0.3871, 0.0139, 0.7397], ["O", 0.95, 0.5481, 0.8063], ["O", 0.1911, 0.3411, 0.4983]]}, "definitions": "The barrier for holes is the channel's valence edge less the insulator's, and that for electrons is the insulator's conduction edge less the channel's. By our own rule, the glass's valence edge passes over one filled level for every 20 anions, which in oxides usually puts it 0.2 to 0.7 eV under the highest, and with nitrogen can put it further. Its conduction edge passes over up to as many empty levels that are spread over fewer than ten atoms.", "run_times": ["r²SCAN and HSE06 on the channel's crystal in our DFT code (8 atoms): 15 s on 16 vCPUs (AMD EPYC).", "melt, quench and vibrations of the glass with PET-MAD, 6 runs (114 atoms): 1,962 to 2,820 s each on 4 vCPUs (AMD EPYC).", "r²SCAN relaxation of the glass in our DFT code, 6 runs (114 atoms): 216 to 716 s each on 16 vCPUs (Intel Xeon).", "levels of the glass in our DFT code, once with HSE06 and twice with dielectric-dependent PBE0, 6 runs (114 atoms): 264 to 464 s each on 16 vCPUs (AMD EPYC).", "melt and quench of the insulator on the channel with PET-MAD, 10 runs (226 atoms): 591 to 1,302 s each on 16 vCPUs (AMD EPYC, Intel Xeon).", "r²SCAN relaxation of the stack in our DFT code, 10 runs (226 atoms): 147 to 537 s each on 16 vCPUs (Intel Xeon)."]}